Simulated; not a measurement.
{"formula": "La3NiSn3", "space_group": "C2/m", "property": "relaxed structure and formation energy", "method": {"name": "r²SCAN", "program": "dft", "known_error": "On alloys and other crystals with few anions or none in our tests, it missed measured formation enthalpies by 0.05 eV per atom and volumes by 1.5% on average. Its competing phases and elements may have used any of our builds. Put on one zero, their energies agreed within 0.13 meV per atom in nine of ten, but about one magnetic run in fifty ended in another state."}, "notes": ["A learned potential took the relaxation's first steps, and DFT finished it. No distortion of lower symmetry was looked for, except any that an order of spins or orbitals brings, so the crystal may be unstable against one.", "The values with spin–orbit coupling rest on a further run, with no atom moved and the spins started along c. All the others leave it out.", "The hull is built from a list of measured and predicted phases of these elements, in the same method. Most of those were relaxed by a learned potential and then loosely by DFT, which in a few left the potential's cell as it was.", "In our tests the cohesive energies of 22 transition metals missed by 0.4 eV per atom on average, and a compound carries its elements' errors in proportion.", "The states at the Fermi level are averaged over about 0.1 eV.", "A label such as La1 counts that element's sites, in the structure's order.", "The formation energy is relative to double hcp La, ferromagnetic fcc Ni and grey Sn.", "Our list of phases has no other structure of this formula, so none was compared.", "r²SCAN puts grey tin, the reference for Sn, about 0.1 eV per atom too far below white tin, the metal (against the real difference in Mehl et al., arXiv:2010.07168). So a metal's formation energy can be about 0.1 eV too high for each Sn atom, as our fit to measured intermetallics also finds, with a wide scatter. That changes its energy above the hull only where elemental Sn is a competing phase."], "caution": "Some of these results are doubtful; see the notes after them.", "values": {"formation_energy_eV_per_atom": -0.783, "energy_above_hull_meV_per_atom": 26, "cohesive_energy_eV_per_atom": 4.53, "band_gap_eV": 0.0, "states_at_fermi_level_per_eV_per_atom": 0.63, "unenhanced_sommerfeld_coefficient_mJ_per_K2_per_mol_of_atoms": 1.49, "density_g_per_cm3": 6.99, "volume_Å3_per_atom": 28.22, "magnetic_order": "ferromagnetic", "kind_of_order_is_decided_in_this_method": false, "net_moment_μB_per_formula_unit": 0.95, "formation_energy_with_spin_orbit_eV_per_atom": -0.787, "band_gap_with_spin_orbit_eV": 0.0, "states_at_fermi_level_with_spin_orbit_per_eV_per_atom": 0.64, "dimensions_of_bonding": 3, "is_polar": false, "nearest_neighbours_Å": {"Ni–Sn": 2.63, "Sn–Sn": 2.99, "La–Sn": 3.26}, "neighbours": {"La1": "7 Sn at 3.27 to 3.65 Å, 4 Ni (1 at 3.30, 2 at 3.45 and 1 at 3.54 Å) and 4 La (1 at 3.75, 2 at 3.99 and 1 at 4.05 Å)", "La2": "7 Sn at 3.28 to 3.46 Å and 6 La at 3.96 to 4.22 Å", "La3": "6 Sn at 3.26 to 3.44 Å, 2 Ni at 3.33 Å and 6 La at 3.96 to 4.21 Å", "Ni": "4 Sn (2 at 2.63, 1 at 2.64 and 1 at 2.78 Å) and 6 La at 3.30 to 3.54 Å", "Sn1": "3 Ni (2 at 2.63 and 1 at 2.78 Å), 6 La at 3.26 to 3.65 Å and 3 Sn (1 at 3.55 and 2 at 3.57 Å)", "Sn2": "2 Sn at 2.99 and 3.00 Å and 7 La at 3.28 to 3.46 Å", "Sn3": "1 Ni at 2.64 Å, 1 Sn at 3.00 Å and 7 La at 3.27 to 3.44 Å"}, "lowest_mixture_of_other_formulas": [{"formula": "La4Ni2Sn5", "space_group": "C2/m", "share_of_atoms": 0.615, "formation_energy_eV_per_atom": -0.776, "structure_is_by_analogy": true}, {"formula": "La4Sn3", "space_group": "I-43d", "share_of_atoms": 0.348, "formation_energy_eV_per_atom": -0.931, "structure_is_by_analogy": true}, {"formula": "LaNi5", "space_group": "P6/mmm", "share_of_atoms": 0.037, "formation_energy_eV_per_atom": -0.235, "structure_is_from": "the Materials Project"}], "energy_above_that_mixture_meV_per_atom": 26}, "structure": {"cell": {"a": 11.706, "b": 4.635, "c": 15.551, "beta": 110.53}, "sites": [["La", "4i", 0.0256, 0, 0.3875], ["La", "4i", 0.0999, 0, 0.9201], ["La", "4i", 0.2488, 0, 0.2389], ["Ni", "4i", 0.2542, 0, 0.6085], ["Sn", "4i", 0.3383, 0, 0.4622], ["Sn", "4i", 0.3808, 0, 0.9219], ["Sn", "4i", 0.4551, 0, 0.7556]], "relaxed_in": "r²SCAN", "before_relaxation": {"source": "a calculated one from the Alexandria database", "space_group": "C2/m", "cell": {"a": 11.682, "b": 4.66, "c": 15.556, "beta": 110.48}, "sites": [["La", "4i", 0.0253, 0, 0.3851], ["La", "4i", 0.0941, 0, 0.9188], ["La", "4i", 0.2507, 0, 0.2375], ["Ni", "4i", 0.2515, 0, 0.6077], ["Sn", "4i", 0.3426, 0, 0.4625], ["Sn", "4i", 0.3732, 0, 0.9228], ["Sn", "4i", 0.4532, 0, 0.7568]]}}, "notes_on_the_results": {"notes": ["The relaxed crystal is itself among the listed phases, one from Alexandria.", "The magnetic order is undecided, since the lowest states are too close to rank with confidence. DFT often gives a metal weak moments that the real one lacks, so this one's may not be real."]}, "run_times": {"relaxation_and_ground_state": ["The learned potential PET-OMat, first guess at the structure, which DFT may not use (14 atoms): 9 s on 4 vCPUs (Intel Xeon).", "r²SCAN single point (14 atoms, 25 k-points, spin-polarised): 30 s on 4 vCPUs (AMD EPYC).", "r²SCAN single point, 19 runs: from 12 s (14 atoms, 108 k-points, light settings) to 81 s (28 atoms, 60 k-points, spin-polarised, light settings) on 16 vCPUs (AMD EPYC), summing to 17 min.", "r²SCAN relaxation (14 atoms, 120 k-points, spin-polarised, 6 steps): 64 s on 16 vCPUs (AMD EPYC).", "r²SCAN single point with band energies (14 atoms, 300 k-points, bands at 178 k-points, spin-polarised): 2.3 min on 16 vCPUs (AMD EPYC).", "r²SCAN single point with density of states (14 atoms, 54 k-points, 432-point k-mesh for the density of states, spin-polarised): 49 s on 16 vCPUs (AMD EPYC).", "r²SCAN+SOC single point with density of states (14 atoms, 54 k-points, 432-point k-mesh for the density of states): 2.8 min on 16 vCPUs (AMD EPYC).", "Together these used 6.3 vCPU-hours."]}}